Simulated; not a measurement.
{"formula": "BaSm2Sc2O7", "space_group": "P4_2/mnm", "property": "relaxed structure and formation energy", "method": {"name": "r²SCAN", "program": "our DFT code", "known_error": "On compounds of trivalent lanthanides with 4f in the core in our tests, it missed measured volumes by 1.5% and five formation enthalpies by 0.1 eV per atom on average. Its competing phases and elements may have used any of our builds. Put on one zero, their energies agreed within 0.13 meV per atom in nine of ten, but about one magnetic run in fifty ended in another state."}, "notes": ["A learned potential took the relaxation's first steps, and DFT finished it. No distortion of lower symmetry was looked for, except any that an order of spins or orbitals brings, so the crystal may be unstable against one.", "The hull is built from a list of measured and predicted phases of these elements, in the same method. Most of those were relaxed by a learned potential and then loosely by DFT, which in a few left the potential's cell as it was.", "A label such as O1 counts that element's sites, in the structure's order.", "Our list of phases has no other structure of this formula, so none was compared.", "Sm is calculated as trivalent, with its 4f electrons held in the core, so their moment and levels are left out. Its PAW file is pslibrary's, regenerated with an added f projector that was set by agreement with VASP.", "Holding 4f in the core leaves false steps in formation energy from one lanthanide to the next. In our tests against measurement, and relative to La₂O₃, the sesquioxides in plain r²SCAN are bound too weakly by 0.4 eV for each Pr, 0.25 for Nd and 0.1 for Sm, and too strongly by up to 0.1 for Tb to Er and 0.2 for Tm. Gd's and Lu's, with 4f in the valence, are 0.15 and 0.2 too weak on that scale. The steps are smaller in alloys. The energy above the hull mostly cancels these steps. A frozen 4f shell overstates the lanthanides' contraction. In our r²SCAN tests against measured cells, insulators' volumes were typically 2% too large with Pr or Nd and 1 to 2% too small with Dy to Tm, against 0.5% too large with Y, La or Lu. Sm's empty 4f level may really lie below the conduction band, and narrow the gap.", "The gap in r²SCAN is usually too narrow, unless a real 4f level lies inside it."], "values": {"formation_energy_eV_per_atom": -3.689, "energy_above_hull_meV_per_atom": 0, "band_gap_eV": 4.09, "gap_is_direct": false, "least_direct_gap_eV": 4.2, "density_g_per_cm3": 6.32, "volume_Å3_per_atom": 14.01, "magnetic_order_without_4f_moments": "none", "dimensions_of_bonding": 3, "is_polar": false, "nearest_neighbours_Å": {"Sc–O": 2.06, "Sm–O": 2.24, "Ba–O": 2.73}, "neighbours": {"Ba": "12 O at 2.73 to 3.40 Å [distorted BaO₁₂ cuboctahedron]", "Sm": "7 O at 2.24 to 2.57 Å", "Sc": "6 O at 2.06 to 2.25 Å [ScO₆ octahedron, angles 79 to 100°]", "O1": "2 Sc at 2.12 Å (171° apart), 2 Sm at 2.57 Å and 2 Ba at 2.73 Å", "O2 and O4": "2 Sc at 2.06 Å (148 to 166° apart), 2 Sm at 2.48 to 2.51 Å and 2 Ba at 3.10 to 3.40 Å", "O3": "2 Sc at 2.08 Å (168° apart) and 4 Ba (2 at 2.76 and 2 at 3.05 Å)", "O5": "3 Sm (1 at 2.24 and 2 at 2.41 Å) and 1 Sc at 2.25 Å"}, "shortest_distances_of_other_pairs_Å": {"Sm–Sc": 3.23, "Ba–Sc": 3.55, "Sm–Sm": 3.63, "Ba–Sm": 3.71, "Ba–Ba": 3.91, "Sc–Sc": 3.95}, "lowest_mixture_of_other_formulas": [{"formula": "Ba3Sc4O9", "space_group": "R-3", "share_of_atoms": 0.444, "formation_energy_eV_per_atom": -3.522, "structure_is_by_analogy": true}, {"formula": "Sm2O3", "space_group": "Ia-3", "share_of_atoms": 0.278, "formation_energy_eV_per_atom": -3.729, "structure_is_from": "the Materials Project"}, {"formula": "SmScO3", "space_group": "Pnma", "share_of_atoms": 0.278, "formation_energy_eV_per_atom": -3.825, "structure_is_from": "the Materials Project"}], "energy_above_that_mixture_meV_per_atom": -26}, "structure": {"cell": {"a": 5.786, "c": 20.087}, "sites": [["Ba", "4f", 0.2391, 0.2391, 0], ["Sm", "8j", 0.2221, 0.2221, 0.1847], ["Sc", "8j", 0.2416, 0.2416, 0.3968], ["O", "4e", 0, 0, 0.0946], ["O", "4e", 0, 0, 0.3682], ["O", "4g", 0.2855, 0.7145, 0], ["O", "8h", 0, 0.5, 0.1157], ["O", "8j", 0.3177, 0.3177, 0.289]], "relaxed_in": "r²SCAN", "before_relaxation": {"source": "a calculated one from the Materials Project", "space_group": "P4_2/mnm", "cell": {"a": 5.803, "c": 20.117}, "sites": [["Ba", "4f", 0.2391, 0.2391, 0], ["Sm", "8j", 0.2217, 0.2217, 0.1849], ["Sc", "8j", 0.2415, 0.2415, 0.3965], ["O", "4e", 0, 0, 0.0951], ["O", "4e", 0, 0, 0.3677], ["O", "4g", 0.2848, 0.7152, 0], ["O", "8h", 0, 0.5, 0.116], ["O", "8j", 0.3181, 0.3181, 0.2887]]}}, "notes_on_the_results": {"notes": ["Through its 12 O, Ba shares faces with 4 Ba, 2 Sm and 8 Sc, and corners with 4 Ba and 8 Sm. Through its 7 O, Sm shares faces with 1 Ba, 1 Sm and 2 Sc, edges with 2 Sc, and corners with 4 Ba, 7 Sm and 1 Sc. Through its 6 O, Sc shares faces with 4 Ba and 2 Sm, edges with 2 Sm, and corners with 1 Sm and 5 Sc (Sc–O–Sc 148 to 171°).", "The formation energy is relative to bcc Ba, rhombohedral Sm, hcp Sc (ferromagnetic in r²SCAN, unlike the real metal; the moments lower that metal by about 40 meV per Sc atom) and O₂ molecules.", "The relaxed crystal is itself among the listed phases, one from the Materials Project, and the Materials Project or the COD lists a sample in its space group.", "No moments survive from a start with parallel spins.", "The band gap is indirect, from a point near k = (0.25, 0.25, 0) to Γ. The least direct gap lies at Γ. Here k is in the reciprocal axes of the conventional cell."]}, "run_times": {"relaxation_and_ground_state": ["The learned potential PET-OMat, first guess at the structure, which DFT may not use (48 atoms): 10 s on 4 vCPUs (AMD EPYC).", "Our DFT code, r²SCAN single point, 2 runs (48 atoms): 12 s (16 k-points, spin-polarised) and 26 s (64 k-points) on 16 vCPUs.", "Our DFT code, r²SCAN relaxation (48 atoms, 16 k-points, 7 steps): 9 s on 16 vCPUs (AMD EPYC).", "Our DFT code, r²SCAN single point with band energies, 3 runs (48 atoms, 16 k-points): from 11 s (bands at 24 k-points) to 24 s (bands at 14 k-points) on 16 vCPUs, summing to 56 s.", "Together these used 28 vCPU-minutes."]}}